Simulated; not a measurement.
{"formula": "La8PtZn2", "space_group": "C2/m", "property": "Bader charges", "method": {"name": "r²SCAN, with Bader's analysis of the density", "program": "our DFT code", "known_error": "In our tests on over 100 crystals, our DFT code's and VASP's mean charges of an element differed by 0.01 e in the median, and by about 0.3 e at most, in perchlorates, where our DFT code's match a calculation with all the electrons."}, "notes": ["Sites are numbered by element in the order of the structure's list, and are given only where an element's atoms differ by 0.05 e or more.", "A Bader charge is not an oxidation state: in a salt it's usually smaller, and in an alloy it also counts how the atoms share the space.", "Our own script averages the atoms' charges, and gives any maximum of the density on a bond between two like atoms of a non-metal or metalloid to those atoms.", "Electrons between the atoms, as in an electride, count as an atom's unless the density has a maximum there.", "The values leave out spin–orbit coupling."], "values": {"mean_charges_e": {"La": 0.69, "Pt": -2.3, "Zn": -1.6}, "charges_of_unlike_sites_e": {"La1": 0.43, "La2": 0.82, "La3": 0.72, "La4": 0.79}, "mean_basin_volumes_Å3": {"La": 30.1, "Pt": 35.9, "Zn": 31.1}}, "structure": {"cell": {"a": 18.699, "b": 5.331, "c": 6.892, "beta": 99.84}, "sites": [["La", "4i", 0.0888, 0, 0.4334], ["La", "4i", 0.1583, 0, 0.9489], ["La", "4i", 0.2978, 0, 0.6874], ["La", "4i", 0.4714, 0, 0.2158], ["Pt", "2a", 0, 0, 0], ["Zn", "4i", 0.3031, 0, 0.2508]], "relaxed_in": "r²SCAN", "starting_structure": "a calculated one from the Alexandria database"}, "ground_state": {"method": "r²SCAN", "program": "our DFT code", "energy_above_hull_meV_per_atom": 40, "magnetic_order": "none"}, "run_times": {"this_property": ["Our DFT code, r²SCAN single point with Bader charges (11 atoms, 288 k-points): 21 s on 16 vCPUs (AMD EPYC)."]}}